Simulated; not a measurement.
{"formula": "Na4MgGe2Se6", "space_group": "C2", "property": "refractive index and optical absorption", "method": {"name": "r²SCAN by independent particles, moved to HSE06's gap, without excitons, local fields, phonons or spin–orbit coupling", "program": "dft", "known_error": "In our tests on 54 crystals with direct gaps over 1.2 eV, it missed the refractive index measured below the gap by 3% on average, while Abbe numbers were about a quarter too high, and absorption near the edge was often only half the measured."}, "notes": ["The onsets share the error of HSE06's gap. In our tests on 150 semiconductors to which it gave 1 to 4 eV, HSE06 missed the measured gap by 0.3 eV on average, and was up to about 1 eV too narrow in ionic ones.", "Coordinates of k are in the reciprocal axes of the conventional cell.", "The remaining notes are on the crystal's structure and ground state.", "The gap in r²SCAN is typically 20 to 30% too narrow, by our tests."], "caution": "Some of these results are doubtful; see the notes after them.", "structure": {"cell": {"a": 7.74, "b": 11.987, "c": 7.103, "beta": 106.85}, "sites": [["Na", "2a", 0, 0, 0], ["Na", "2a", 0, 0.3093, 0], ["Na", "2a", 0, 0.6753, 0], ["Na", "2b", 0, 0.8465, 0.5], ["Mg", "2b", 0, 0.485, 0.5], ["Ge", "4c", 0.1627, 0.1617, 0.5562], ["Se", "4c", 0.2255, 0.504, 0.2507], ["Se", "4c", 0.2292, 0.6507, 0.7207], ["Se", "4c", 0.2326, 0.3313, 0.7354]], "relaxed_in": "r²SCAN", "starting_structure": "a calculated one from the Materials Project"}, "values": {"refractive_index_at_long_wavelengths": 2.31, "electronic_permittivity": 5.32, "refractive_index_at_589_nm": 2.46, "refractive_index_at_589_nm_by_polarisation": {"at 31° from a": 2.4, "at 14° from c": 2.46, "along b": 2.53}, "birefringence_at_long_wavelengths": 0.137, "birefringence_at_589_nm": 0.137, "abbe_number": 9.8, "onset_of_direct_absorption_at_1_per_μm_eV": 2.88, "onset_above_band_gap_eV": 0.03, "onset_of_direct_absorption_at_10_per_μm_eV": 3.31, "direct_absorption_at_589_nm_per_μm": 0, "efficiency_of_an_ideal_solar_cell_0.5_μm_thick_by_direct_absorption_percent": 5.9}, "ground_state": {"method": "r²SCAN", "program": "dft", "energy_above_hull_meV_per_atom": 0, "magnetic_order": "none"}, "notes_on_the_results": {"notes": ["Every transition is moved up by 0.51 eV, which makes the least direct gap 2.87 eV, as in HSE06. The band gap in HSE06 is 2.85 eV, and without phonons nothing is absorbed between the two.", "The transition across r²SCAN's least direct gap, at a point near k = (0.22, 0, 0.34), is weak: its Kane energy 2|p|²/m is 0.99 eV, as a mean over polarisations. The first transition at that point whose mean Kane energy is 1 eV or more lies 2.05 eV higher.", "Some polarisation reaches 1 per μm at 2.87 eV, and at 3.22 eV all of them do, a spread of 0.35 eV. The first polarisation lies nearly perpendicular to the bc plane and the last at 7° from c, 89° apart.", "Up to 10 eV, the mean ε₂, smoothed, has a peak of 8.0 at 7.0 eV.", "Sunlight (AM1.5G) offers 2.7 mA/cm² above the band gap of 2.85 eV, of which a film 500 nm thick on a mirror, with no reflection at its front, absorbs 2.5. With only the radiative loss of a perfect absorber with that gap, a film's efficiency would be 5.9%.", "Spin–orbit coupling, which is left out, narrows the band gap by 0.05 eV, and may move the onsets by as much."]}, "run_times": {"this_property": ["HSE06 single point with band energies (13 atoms, 30 k-points, bands at 9 k-points): 66 s on 16 vCPUs (AMD EPYC).", "r²SCAN single point with independent-particle optics, 2 runs (13 atoms, 60 k-points): 36 s (1 k-point for the optics, 23 empty bands) and 21 min (59 empty bands) on 4 vCPUs (AMD EPYC).", "Together these used 1.7 vCPU-hours."]}}